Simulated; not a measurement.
{"formula": "Na3VO4·3H2O", "space_group": "R3", "property": "point defect", "of": {"defect": "Sm on Na's site"}, "method": {"name": "r²SCAN supercell at one k-point, searched from several starting structures in PBEsol, corrected for its size, and set against HSE06's band edges, with the 4f electrons of Sm held in the core, as many as Sm³⁺ has", "program": "VASP 6.6.1, with our DFT code for the band edges and the permittivity, and pydefect 0.10.1 for the correction", "known_error": "This sort of defect wasn't checked systematically, but donors' levels deeper than 0.1 eV were 0.4 eV from measured ones on average, and anion vacancies' 0.6 eV; any level at which the 4f shell of Sm gains or loses an electron is missing, and so is any charge that needs one; formation energies were 0.5 eV off for Schottky and Frenkel pairs, nearly all in halides, and a like calculation of neutral oxygen vacancies was 0.8 eV off."}, "notes": ["Charges from +2 to 0 were calculated, in a supercell of 102 atoms whose images lie 10.1 Å apart. There, at one mean-value k-point, away from Γ, VASP relaxed eleven defect structures with PBEsol, and then, with r²SCAN, the best at each charge that the defect held. A relaxation stops, often at its first step in the second functional, once it is predicted to gain under 4 meV more in the first or 8 meV in the second, and that gain is counted. One that runs out of steps may have up to 50 meV left. The size correction (after Kumagai and Oba) uses a static permittivity of 6.6 to 6.9 by axis.", "Only the nearest neighbours are listed, so longer bonds may be left out.", "The remaining notes are on the crystal's structure and ground state.", "In a chromate or an alkali metal's vanadate, the gap in r²SCAN can be too wide, as four were by 15 to 23% in our tests."], "caution": "Some of these results are doubtful; see the notes after them.", "values": {"stable_charges": null, "transition_levels": null, "formation_energy_with_fermi_level_at_valence_band_top_eV": null, "formation_energy_with_fermi_level_in_mid_gap_eV": null}, "structure": {"cell": {"a": 8.438, "c": 7.711}, "sites": [["Na", "9b", 0.0188, 0.2317, 0], ["V", "3a", 0, 0, 0.5888], ["O", "3a", 0, 0, 0.8089], ["O", "9b", 0.0831, 0.2171, 0.5048], ["O", "9b", 0.1243, 0.6891, 0.8624], ["H", "9b", 0.0145, 0.6748, 0.1863], ["H", "9b", 0.0371, 0.8336, 0.3049]], "relaxed_in": "r²SCAN", "starting_structure": "a calculated one from the Materials Project"}, "ground_state": {"method": "r²SCAN", "program": "our DFT code", "energy_above_hull_meV_per_atom": 0, "magnetic_order": "none"}, "notes_on_the_results": {"notes": ["The band edges are HSE06's, by our DFT code, 5.7 eV apart. Aligned by the mean electrostatic potential, HSE06's valence-band top lies 0.72 eV below r²SCAN's, and its conduction-band bottom 0.59 eV above r²SCAN's, whose gap is 4.40 eV with the supercell's settings. Unless it is said below, a deep level stays put while those edges move, so its depth changes by that edge's shift.", "The defect's levels aren't settled, since at a charge of +1 and 0 a run didn't finish or didn't settle.", "The study goes on without counting those runs of the defect, so none of the numbers below is settled. As the Fermi level rises through the gap, the defect's charge goes from +2 to +1, then 0. (+2/+1) lies 3.07 eV above the valence-band top and 2.64 eV below the conduction-band bottom: its electron traps itself on a single V (one with 4 O neighbours). That comes from the closed shell's own orbital, counted from the band edge, which avoids the self-interaction that spreads such a carrier. This level moves with that edge, so HSE06's shift is no part of its depth. (+1/0) isn't settled: at a charge of 0, a state that holds its electron may be missing. It isn't known whether the defect can turn negative.", "At a charge of +2, it has 6 O at 2.24 to 2.48 Å and 4 H at 2.82 to 2.87 Å, where Na had 6 O at 2.29 to 2.60 Å and 4 H at 2.69 to 2.73 Å. At a charge of +1 the defect has the trapped electron. 80% of its orbital is on one V, with 7% on one O nearby. The V's 4 bonds to O, of 1.70 to 1.79 Å, lengthen by between 0.04 and 0.10 Å.", "Formation energy, not settled: 2.17 eV with the Fermi level in mid-gap (−3.54 eV at the valence-band top and 4.99 eV or less at the conduction-band bottom), under the conditions of growth that favour the defect most, with chemical potentials, counted from the elements at 0 K, of −7.05 eV for Sm and −2.04 eV for Na, in equilibrium with H₂ gas at 1000 K and 1 bar, solid Na₃VO₄ from the Materials Project, solid Sm(OH)₃ from the Materials Project and solid SmVO₄ from the Materials Project. Where the energy is below zero, the defect would form until it had moved the Fermi level.", "At a charge of +1 the defect can capture a hole from the valence-band top, which frees 3.07 eV. Its luminescence isn't settled, since its levels aren't, so these numbers are only for information. The atoms then move, by 2.0 amu^½ Å in mass-weighted distance, and give 1.21 eV to phonons, so the emission peaks at 1.85 eV. Of that relaxation, 0.42 eV is the correction for the cell's size, mostly for the ions' polarisation beyond it. The motion and its forces are only those within the cell. By the forces that set off that motion, the phonons' mean energy is 126 meV, and so the Huang–Rhys factor is 9.6. That makes the band 0.92 eV wide at half its height in the cold, and 0.93 eV at 300 K. The two states' parabolas cross 0.71 eV up, which is the classical barrier to capture without light. Any error in HSE06's gap passes into these energies.", "At a charge of +1 and 0 at least one starting structure didn't settle, or rearranged the whole cell, and is left out. The 4f electrons of Sm are held in the core, so any band edge, level or trapping that they would bring is left out.", "These further numbers aren't settled. A state at a charge of 0 isn't counted, since this method can't put a further, loosely held electron on the same footing as the trapped first one. If it is counted, then by r²SCAN's own states, at +2 and 0, without the trapped one, (+2/0) lies 0.68 eV below the conduction-band bottom. A carrier in a wide orbital is counted from its band edge there, and moves with it from r²SCAN to HSE06. The energy of so spread an electron depends on the cell. At its one k-point, the perfect crystal's lowest empty level lies 0.00 eV above the conduction-band bottom."]}, "run_times": {"this_property": ["Our DFT code, r²SCAN single point (17 atoms, 4×4×4 k-mesh): 8 s on 4 vCPUs (Intel Xeon).", "Our DFT code, HSE06 single point with band energies (17 atoms, 54 k-points, bands at 3 k-points): 36 s on 16 vCPUs (Intel Xeon).", "Our DFT code, r²SCAN single point with band energies (17 atoms, 128 k-points, bands at 4 k-points): 10 s on 4 vCPUs (Intel Xeon).", "Our DFT code, r²SCAN DFPT Γ-point phonons, permittivity and Born charges with their ground state (17 atoms, 4×4×4 k-mesh, further k-points of its own for the field's response): 22 s on 16 vCPUs (AMD EPYC).", "pydefect, finite-size charge corrections, 13 runs: 2 to 5 s each on 4 vCPUs, summing to 40 s.", "Its runs, timed or not, include those on the perfect crystal, and any on an element, but not those behind its hull of competing phases."]}}